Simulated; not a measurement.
{"formula": "MoMn2GeN", "space_group": "P4/mbm", "property": "magnetocrystalline anisotropy and orbital moments", "method": {"name": "r²SCAN with spin–orbit coupling, in the projected form, by second variation, summed by tetrahedra, without the spins' canting", "program": "dft", "known_error": "On 20 ferromagnetic metals in our tests, given their measured structures and orders, it had the measured easy direction for 16 and the anisotropy constant within a factor of two for 10, but another order can reverse its sign. r²SCAN has no unique form for spins that can tilt. On 60 random magnets with small cells, in the DFT code but with smearing, older PAW data and coarser k-meshes, the spin–orbit part in its multicollinear form, which we trust less, differed from the projected form's by a median of 21%, and had the other sign for 6."}, "notes": ["In the calculated order, spins are opposed in all of the Mn–Mn pairs at 2.79 Å and in none at 3.12 Å. The real crystal's pattern can be another.", "The anisotropy is for 0 K, and includes the dipolar energy. We haven't tested the orbital moments against measurements.", "The remaining notes are on the crystal's structure and ground state.", "r²SCAN can give a metal moments that are too large, or that the real one lacks, and can choose the wrong order."], "values": {"anisotropy_constant_MJ_per_m3": -0.86, "anisotropy_energy_meV_per_magnetic_atom": -0.17, "easy_plane_at_right_angles_to": "c", "direction_is_clear_of_the_k_point_error": true, "orbital_moments_μB": {"spins along c": {"Mn": 0.013}, "spins along a": {"Mn": 0.03}}}, "structure": {"cell": {"a": 5.481, "c": 4.143}, "sites": [["Mo", "2a", 0, 0, 0], ["Mn", "4h", 0.2011, 0.7011, 0.5], ["Ge", "2d", 0, 0.5, 0], ["N", "2b", 0, 0, 0.5]], "relaxed_in": "r²SCAN", "starting_structure": "a calculated one, made by putting other elements into a structure from the Materials Project or the Crystallography Open Database and relaxing it with the learned potential PET-OMat"}, "ground_state": {"method": "r²SCAN", "program": "dft", "energy_above_hull_meV_per_atom": 104, "magnetic_order": "antiferromagnetic"}, "notes_on_the_results": {"notes": ["Spin–orbit coupling is added to the collinear state by second variation. In r²SCAN the spin moments within atomic spheres are Mn ±2.83 μB.", "The spins lie in the plane at right angles to c. Along c they cost 0.167 meV per magnetic atom more, so K = −0.86 MJ/m³, to within about 0.03 from the k-points and how they are summed.", "In meV per magnetic atom, the energy along a less that along c is made of −0.201 from spin–orbit coupling in second variation with smearing, −0.001 from removing the smearing and +0.035 from the dipolar fields between the atoms (without a sample's shape). Half the change in each element's spin–orbit energy is Mo −0.067, Mn −0.113, Ge −0.016, N −0.001. That splits what two elements cause together equally between them, and would add up to the first part if second order were exact.", "Orbital moments are means over a site's atoms, projected on orthogonalised (Löwdin) atomic orbitals, in second variation, and positive where parallel to the atom's spin.", "The dipolar part is summed over the spin density of the run without spin–orbit coupling. It leaves out each atom's field on itself, taking an atom to be all the points that lie nearest to it. With touching spheres as the atoms, it would be +0.038 meV per magnetic atom, in place of +0.035.", "In its projected form, r²SCAN sees the spin density only along the direction that is being tested, so a tilt of the spins away from that direction has no exchange field. Symmetry lets the spins cant when they lie along some of these directions. The projected form leaves out the energy of that canting, which can exceed the whole anisotropy, and reverse its sign.", "The finest k-mesh has 1,960 points. The directions' energies are summed on it by tetrahedra, which have no smearing but converge more slowly with the k-mesh. The density, the spin and orbital moments and the elements' shares have a Gaussian smearing of 0.1 eV. The PAW data and the cutoff, of 561 eV, are the defaults of the DFT code."]}, "run_times": {"this_property": ["r²SCAN single point (20 atoms, 245 k-points, spin-polarised): 34 s on 8 vCPUs (Intel Xeon).", "NumPy and SciPy, dipolar sum over the spin density: 10 s on 8 vCPUs (Intel Xeon).", "r²SCAN single point with force-theorem magnetic anisotropy, continued from the converged state (20 atoms, 245 k-points, 1,960-point k-mesh for the non-self-consistent bands, spin-polarised): 5.5 min on 8 vCPUs (Intel Xeon).", "Together these used 50 vCPU-minutes."]}}